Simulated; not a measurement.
{"formula": "C10H8Cl2CuN2", "space_group": "C2/c", "property": "refractive index and optical absorption", "method": {"name": "r²SCAN+rVV10 by independent particles, moved to HSE06's gap, without excitons, local fields, phonons or spin–orbit coupling", "program": "dft", "known_error": "We have no test on magnets, and in our tests on 54 other crystals with direct gaps over 1.2 eV, it missed the refractive index measured below the gap by 3% on average."}, "notes": ["In a magnet one shift for all transitions is crude, and those within an ion's own shell, which colour many such crystals, are missing. Local fields, which are strong in a molecule or a molecular ion, would lower the index most along its bonds, and can halve the birefringence.", "The onsets share the error of HSE06's gap. In our tests on 44 magnetic insulators of 3d metals, HSE06 missed the measured gap, mostly an edge of absorption, by 0.7 eV on average, and was usually too wide.", "Coordinates of k are in the reciprocal axes of the conventional cell.", "The remaining notes are on the crystal's structure and ground state.", "r²SCAN binds monovalent Cu in halides too weakly against divalent Cu and the metal, by 0.3 to 0.5 eV for each Cu atom in our tests against measurement. So it makes the real CuCl, CuBr and CuI unstable, and halides with less Cu too stable.", "Without a U, the gap in r²SCAN+rVV10 of a compound with moments on an open d shell can be several times too narrow.", "r²SCAN+rVV10 can choose the wrong magnetic order, or give one to a crystal that really has none."], "caution": "The crystal's structure or ground state is in some doubt; see the notes after the results.", "structure": {"cell": {"a": 16.46, "b": 8.992, "c": 7.104, "beta": 110.41}, "sites": [["N", "8f", 0.0741, 0.2379, 0.3992], ["H", "8f", 0.062, 0.3887, 0.8517], ["H", "8f", 0.1712, 0.1162, 0.598], ["H", "8f", 0.2047, 0.4083, 0.1183], ["H", "8f", 0.2382, 0.1596, 0.2476], ["Cu", "4e", 0, 0.0672, 0.25], ["C", "8f", 0.0421, 0.3734, 0.3309], ["C", "8f", 0.0876, 0.4972, 0.9085], ["C", "8f", 0.1503, 0.2281, 0.5485], ["C", "8f", 0.1679, 0.4917, 0.5595], ["C", "8f", 0.1996, 0.3525, 0.6325], ["Cl", "8f", 0.089, 0.1082, 0.9461]], "relaxed_in": "r²SCAN+rVV10", "starting_structure": "a measured one from the Crystallography Open Database"}, "values": {"refractive_index_at_long_wavelengths": 1.88, "electronic_permittivity": 3.52, "refractive_index_at_589_nm": 1.94, "refractive_index_at_589_nm_by_polarisation": {"at 27° from c": 1.61, "along b": 2.0, "at 48° from a": 2.16}, "birefringence_at_long_wavelengths": 0.481, "birefringence_at_589_nm": 0.55, "abbe_number": 18, "onset_of_direct_absorption_at_1_per_μm_eV": 3.72, "onset_above_band_gap_eV": 0.55, "onset_of_direct_absorption_at_10_per_μm_eV": 4.25, "direct_absorption_at_589_nm_per_μm": 0, "efficiency_of_an_ideal_solar_cell_0.5_μm_thick_by_direct_absorption_percent": 0.8}, "ground_state": {"method": "r²SCAN+rVV10", "program": "dft", "energy_above_hull_meV_per_atom": 248, "magnetic_order": "ferromagnetic", "kind_of_order_is_decided_in_this_method": false}, "notes_on_the_results": {"notes": ["Every transition is moved up by 1.39 eV, which makes the least direct gap 3.17 eV, as in HSE06. That is also its band gap.", "The transition across r²SCAN+rVV10's least direct gap, at a point near k = (0, 0.35, 0), is forbidden or nearly so: its Kane energy 2|p|²/m is under 0.01 eV. The first transition at that point whose mean Kane energy is 1 eV or more lies 1.61 eV higher.", "Direct absorption that is under 1 per μm, but can still matter in a thick piece, begins at the least direct gap of 3.17 eV.", "Some polarisation reaches 1 per μm at 3.62 eV, and at 3.80 eV all of them do, a spread of 0.18 eV. The first polarisation lies at 10° from c and the last at 8° from a, 72° apart.", "Up to 10 eV, the mean ε₂, smoothed by 0.1 eV, has peaks of 3.5 at 4.7 eV, 3.8 at 5.5 eV and 2.9 at 6.9 eV.", "Sunlight (AM1.5G) offers 1.1 mA/cm² above the band gap of 3.17 eV, of which a film 500 nm thick on a mirror, with no reflection at its front, absorbs 0.3. With only the radiative loss of a perfect absorber with that gap, a film's efficiency would be 0.8%.", "The remaining notes are on the crystal's structure and ground state.", "The magnetic order is undecided, since the lowest states are too close to rank with confidence.", "The gap depends on the order: in r²SCAN+rVV10 and on the same k-points, another state, with opposed spins and no net moment, has a gap that is 0.12 eV wider."]}, "run_times": {"this_property": ["HSE06 single point with band energies (46 atoms, 16 k-points, bands at 6 k-points, spin-polarised): 1.7 min on 16 vCPUs (Intel Xeon).", "r²SCAN+rVV10 single point with independent-particle optics (46 atoms, 128 k-points, 208 bands, k·p interpolation between the k-points, spin-polarised): 5.1 min on 16 vCPUs (Intel Xeon).", "r²SCAN+rVV10 single point with independent-particle optics (46 atoms, 128 k-points, 1 k-point for the optics, 61 empty bands, spin-polarised): 2.1 min on 16 vCPUs (Intel Xeon).", "Together these used 2.4 vCPU-hours."]}}